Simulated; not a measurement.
{"material": "amorphous SiO₂/largely crystalline HfO₂ with an oxide layer of 50% Mg and 50% W, at 3.6×10¹⁴ cations/cm²", "family": "thinner and thicker dipole layers between amorphous silica and largely crystalline hafnia", "design": {"dopant": "Mg", "codopant": "W", "share": 50, "cations": 4}, "added_cations_1e14_per_cm2": {"Mg": 1.81, "W": 1.81}, "method": "Learned potentials made this structure. NEP89 quenched the two films, and PET-MAD relaxed them, and then, with every mass set to 25 u, melted the middle of the stack at 5000 K, held it at 3200 K for 4.5 ps, cooled it to 1400 K in 9 ps and then to 100 K, and relaxed it. r²SCAN at 500 eV (PAW, Γ point, dipole correction) then relaxed it for up to 12 steps, towards 0.12 eV/Å. Atoms tagged 0 stayed where the potentials put them, and those tagged 2 moved as one body. The undoped stacks' and crystalline oxides' values were calculated beforehand in the DFT code, with the same PAW files. A threshold shift is the vacuum step of a blank, which is the same stack with a layer of HfO₂, less this stack's. The blank's layer has as many cations as this one. What HSE06 adds to the blank is taken from a blank with eight. No cell was tested for whether bonds still join the silica to the hafnia.", "check_against_measurements": "At this dose the method failed its check. With La, Al and Y, mean shifts from the blank were 0.165 V off, where predicting no shift gives 0.166, though the three came out in the measured order. From the stack with no layer, which wasn't the check's zero, they were 0.05 V off. The measured values were interpolated or scaled from other doses, and the other elements and quantities are unchecked at this one. Measured with Mg alone, in other stacks: −0.2 V (Ritzenthaler et al., ICICDT 2015) and −0.5 V (Sato et al., VLSI Symposium 2008), both at unknown doses. No measured shift was compared for W.", "limits": "There is no silicon channel, gate metal or fixed charge, and the layer was put at the interface by hand. The potentials have no explicit long-range electrostatics. PET-MAD's energies favour large dipoles more than r²SCAN's do, so it probably exaggerates differences between layers. The slab's free faces can set its gap. The melt's height is fixed by an assumed volume for each oxide, which the added thickness mostly repeats.", "note": "This is one small glass. Its step scatters from glass to glass by 0.6 to 1.2 V, depending on the layer, so only the mean of many is a prediction. A state's shares are as the DFT code divides it among the atoms, and another division would give other shares.", "zero_of_the_shifts": "The blank only adds HfO₂ to HfO₂, which should shift nothing, yet its vacuum step lies 0.21 ± 0.05 V from that of the stack with no layer, for an unknown cause. So the zero of these shifts is unsure by about that much, and those from the blank were mostly more negative than the measured ones.", "threshold_shift_of_all_cells_V": {"mean": -0.209, "standard_error": 0.069, "cells": 128, "mean_from_the_stack_with_no_layer": 0.004}, "r2SCAN": {"vacuum_step_hafnia_less_silica_eV": -1.889, "slab_gap_eV": 2.968, "highest_filled_state_shares": {"O": 0.96, "Si": 0.03, "Hf": 0.0, "Mg": 0.01, "W": 0.0}, "lowest_empty_state_shares": {"O": 0.37, "Si": 0.0, "Hf": 0.07, "Mg": 0.01, "W": 0.55}, "threshold_shift_V": 0.228, "largest_force_left_eV_per_angstrom": 0.724, "dopants": {"Mg": {"effective_coordination_number": 4.86, "oxygen_bond_angstrom": 2.003, "share_of_its_oxygens_on_Si": 0.4, "share_of_its_oxygens_on_Hf": 0.8}, "W": {"effective_coordination_number": 5.22, "oxygen_bond_angstrom": 1.868, "share_of_its_oxygens_on_Si": 0.18, "share_of_its_oxygens_on_Hf": 0.73}}, "Si_O_Si_bridges": 43, "oxygens_on_one_Si": 10, "O_O_bonds": 0}, "structure_from_the_learned_potentials": {"cell_angstrom": [10.5, 10.5, 28.0], "elements": "O Si O O O O Si O O O Si O O O Si O O Si O Si O Si O O O Si O Si Si O Si Si O O O O Si O O O O O Si O O O O O Si Si Si Si O O O O O O O O Si O O Si Si Si O O Si O Si O O Hf O Hf Hf Hf Hf O Hf O Hf Hf O O Hf O Hf O Hf O Hf O O Hf O O O Hf O Hf O O O O O O O O O O Hf O O O O O O O O O O O Hf Hf Hf O Hf O O Hf O O O O Hf O Hf O Hf O O O O O O O Mg O Mg O O W W O", "tags": "010100001001101001000101011101000010001111011110110101011011111010010011112211221221121212112222111112212221122121222111122212211112121112222121111111111111", "positions_angstrom": [[2.121, 7.28, 5.233], [5.763, 8.384, 9.857], [10.264, 1.556, 7.968], [4.085, 5.26, 13.751], [2.691, 8.242, 7.722], [8.355, 8.876, 6.788], [4.831, 10.38, 6.117], [0.05, 10.174, 6.007], [7.444, 1.256, 12.535], [6.27, 8.581, 8.356], [0.687, 0.964, 6.744], [0.253, 4.471, 13.906], [1.349, 2.456, 9.962], [10.127, 7.461, 5.604], [0.886, 1.013, 13.682], [0.096, 8.623, 8.02], [5.405, 4.219, 6.383], [5.263, 6.149, 10.093], [1.073, 3.748, 7.573], [0.381, 2.865, 8.727], [3.674, 9.359, 5.538], [9.111, 4.052, 10.739], [3.021, 3.514, 5.71], [6.681, 8.398, 13.537], [0.8, 4.905, 5.249], [5.291, 4.873, 12.821], [5.779, 3.331, 12.949], [3.544, 10.093, 13.763], [0.868, 6.426, 5.817], [4.445, 0.043, 15.096], [1.425, 3.586, 5.998], [3.498, 0.993, 8.339], [4.831, 1.484, 5.643], [4.603, 10.494, 7.709], [5.635, 1.858, 10.82], [6.742, 6.724, 6.626], [9.913, 8.779, 6.558], [4.023, 2.496, 7.942], [3.505, 0.674, 9.917], [1.611, 4.625, 11.265], [9.794, 9.742, 17.042], [8.976, 6.926, 13.494], [6.857, 8.356, 6.87], [4.342, 7.527, 9.959], [0.962, 6.769, 12.537], [9.569, 3.691, 9.226], [6.616, 7.074, 10.425], [1.055, 6.288, 7.436], [0.768, 6.024, 11.056], [7.382, 6.969, 13.82], [1.317, 7.613, 8.326], [8.454, 1.211, 13.832], [0.813, 2.128, 5.595], [9.891, 0.542, 13.272], [2.126, 0.716, 7.487], [4.14, 0.3, 12.449], [1.612, 2.094, 12.649], [6.137, 9.443, 5.874], [9.998, 3.104, 11.699], [1.264, 7.039, 9.879], [4.746, 0.525, 10.97], [9.679, 5.594, 10.95], [4.906, 5.1, 11.228], [5.452, 5.758, 6.996], [6.681, 2.525, 11.874], [3.242, 7.932, 6.205], [4.287, 6.706, 6.39], [5.703, 9.764, 10.637], [4.372, 2.923, 6.398], [5.309, 5.519, 8.603], [1.097, 3.066, 11.465], [7.585, 3.65, 11.058], [4.41, 10.01, 19.011], [7.851, 5.739, 17.033], [2.597, 3.486, 20.746], [4.348, 4.9, 21.232], [0.656, 5.81, 17.218], [9.512, 3.191, 18.566], [4.347, 10.147, 21.245], [6.102, 6.012, 20.951], [5.993, 8.623, 18.709], [9.596, 3.482, 20.75], [0.847, 4.897, 21.232], [2.588, 8.8, 18.672], [3.896, 8.496, 13.88], [2.597, 0.76, 20.949], [9.808, 8.593, 18.62], [4.346, 8.773, 22.717], [0.906, 0.813, 17.112], [7.843, 3.524, 22.704], [4.305, 0.82, 17.223], [4.489, 4.829, 19.122], [9.598, 2.231, 22.334], [2.597, 8.734, 20.762], [4.344, 3.528, 22.702], [0.848, 10.145, 21.245], [0.794, 4.767, 19.116], [9.549, 1.707, 17.07], [0.885, 2.054, 18.803], [5.575, 8.675, 15.132], [9.299, 6.734, 18.056], [7.849, 4.898, 21.235], [0.847, 6.332, 22.762], [7.859, 9.548, 18.908], [4.348, 1.089, 22.762], [6.094, 3.487, 20.748], [6.095, 8.735, 20.762], [8.587, 3.945, 16.894], [7.863, 1.952, 18.883], [0.848, 1.088, 22.764], [0.85, 3.526, 22.702], [2.864, 5.263, 17.248], [2.598, 7.479, 22.341], [4.32, 2.318, 18.72], [7.853, 6.331, 22.765], [9.597, 0.754, 20.954], [6.1, 0.76, 20.951], [7.862, 0.29, 15.091], [7.782, 4.607, 19.1], [6.074, 9.548, 16.927], [0.873, 9.903, 19.142], [9.599, 6.01, 20.947], [9.596, 8.731, 20.76], [4.347, 6.333, 22.761], [6.231, 3.15, 18.6], [7.846, 10.145, 21.247], [6.098, 2.236, 22.332], [0.716, 3.845, 16.914], [2.399, 3.348, 18.472], [9.628, 5.958, 15.762], [0.782, 1.562, 15.2], [2.598, 2.236, 22.331], [4.137, 7.43, 18.664], [2.596, 6.012, 20.946], [6.386, 6.813, 18.07], [2.576, 9.955, 17.074], [7.918, 0.53, 17.078], [7.848, 1.086, 22.767], [9.599, 7.478, 22.341], [0.848, 8.773, 22.717], [6.099, 7.481, 22.343], [2.694, 1.982, 16.938], [7.843, 8.772, 22.718], [1.179, 7.511, 18.223], [1.944, 10.268, 13.781], [4.496, 7.089, 16.062], [7.131, 6.939, 15.463], [6.151, 1.675, 17.062], [3.234, 6.739, 14.45], [1.445, 6.654, 15.279], [9.964, 3.18, 15.508], [8.631, 2.696, 14.312], [6.654, 5.745, 13.112], [0.073, 6.163, 14.105], [4.574, 5.894, 17.554], [5.838, 4.646, 16.994]]}, "structure_after_r2SCAN": {"cell_angstrom": [10.5, 10.5, 28.0], "elements": "O Si O O O O Si O O O Si O O O Si O O Si O Si O Si O O O Si O Si Si O Si Si O O O O Si O O O O O Si O O O O O Si Si Si Si O O O O O O O O Si O O Si Si Si O O Si O Si O O Hf O Hf Hf Hf Hf O Hf O Hf Hf O O Hf O Hf O Hf O Hf O O Hf O O O Hf O Hf O O O O O O O O O O Hf O O O O O O O O O O O Hf Hf Hf O Hf O O Hf O O O O Hf O Hf O Hf O O O O O O O Mg O Mg O O W W O", "tags": "010100001001101001000101011101000010001111011110110101011011111010010011112211221221121212112222111112212221122121222111122212211112121112222121111111111111", "positions_angstrom": [[2.121, 7.28, 5.233], [5.772, 8.473, 9.866], [10.264, 1.556, 7.968], [4.332, 5.671, 13.82], [2.691, 8.242, 7.722], [8.355, 8.876, 6.788], [4.831, 10.38, 6.117], [0.05, 10.174, 6.007], [7.655, 1.638, 12.662], [6.27, 8.581, 8.356], [0.687, 0.964, 6.744], [0.052, 4.87, 14.012], [1.328, 2.501, 9.99], [10.127, 7.461, 5.604], [1.034, 1.356, 13.838], [0.096, 8.623, 8.02], [5.405, 4.219, 6.383], [5.316, 6.222, 10.073], [1.073, 3.748, 7.573], [0.381, 2.865, 8.727], [3.674, 9.359, 5.538], [9.165, 4.198, 10.724], [3.021, 3.514, 5.71], [6.78, 8.72, 13.291], [0.8, 4.905, 5.249], [5.478, 5.171, 12.872], [5.949, 3.608, 13.045], [3.719, 10.579, 13.853], [0.868, 6.426, 5.817], [4.691, 0.7, 15.031], [1.425, 3.586, 5.998], [3.498, 0.993, 8.339], [4.831, 1.484, 5.643], [4.603, 10.494, 7.709], [5.782, 1.989, 10.892], [6.742, 6.724, 6.626], [9.913, 8.779, 6.558], [4.023, 2.496, 7.942], [3.565, 0.796, 9.928], [1.662, 4.735, 11.241], [10.014, 10.502, 16.91], [9.122, 7.34, 13.388], [6.857, 8.356, 6.87], [4.371, 7.587, 9.967], [1.068, 6.953, 12.445], [9.59, 3.719, 9.241], [6.65, 7.171, 10.411], [1.055, 6.288, 7.436], [0.834, 6.134, 11.037], [7.513, 7.366, 13.717], [1.317, 7.613, 8.326], [8.53, 1.195, 13.952], [0.813, 2.128, 5.595], [10.043, 0.756, 13.485], [2.126, 0.716, 7.487], [4.169, 0.666, 12.425], [1.676, 2.315, 12.67], [6.137, 9.443, 5.874], [10.031, 3.284, 11.751], [1.339, 7.117, 9.866], [4.814, 0.694, 10.965], [9.748, 5.728, 10.89], [5.028, 5.223, 11.274], [5.452, 5.758, 6.996], [6.756, 2.773, 11.916], [3.242, 7.932, 6.205], [4.287, 6.706, 6.39], [5.7, 9.876, 10.629], [4.372, 2.923, 6.398], [5.309, 5.519, 8.603], [1.127, 3.2, 11.455], [7.631, 3.862, 11.048], [4.69, 10.823, 19.003], [8.145, 6.493, 17.034], [2.898, 4.359, 20.705], [4.648, 5.773, 21.191], [0.971, 6.587, 17.164], [9.813, 4.012, 18.577], [4.648, 11.021, 21.204], [6.403, 6.885, 20.911], [6.297, 9.432, 18.672], [9.897, 4.356, 20.709], [1.148, 5.771, 21.191], [2.887, 9.57, 18.644], [4.198, 9.038, 13.932], [2.898, 1.633, 20.908], [10.056, 9.417, 18.522], [4.647, 9.647, 22.676], [1.247, 1.59, 17.236], [8.144, 4.398, 22.664], [4.604, 1.566, 17.182], [4.738, 5.62, 19.109], [9.899, 3.105, 22.293], [2.897, 9.607, 20.721], [4.645, 4.401, 22.662], [1.149, 11.019, 21.204], [1.145, 5.63, 19.078], [9.895, 2.418, 17.303], [1.24, 2.911, 18.887], [6.033, 9.4, 15.009], [9.581, 7.531, 18.045], [8.15, 5.771, 21.194], [1.148, 7.205, 22.722], [8.147, 10.362, 18.846], [4.649, 1.962, 22.721], [6.395, 4.361, 20.707], [6.396, 9.609, 20.721], [8.759, 4.64, 16.824], [8.112, 2.781, 18.889], [1.149, 1.961, 22.723], [1.151, 4.4, 22.662], [3.152, 6.004, 17.201], [2.899, 8.352, 22.3], [4.642, 3.093, 18.668], [8.154, 7.205, 22.724], [9.898, 1.628, 20.913], [6.4, 1.634, 20.91], [7.73, 0.139, 14.931], [8.098, 5.44, 19.048], [6.226, 10.306, 16.912], [1.145, 10.734, 19.061], [9.9, 6.883, 20.906], [9.896, 9.605, 20.72], [4.648, 7.206, 22.72], [6.538, 3.937, 18.562], [8.147, 11.019, 21.206], [6.399, 3.109, 22.292], [0.852, 4.606, 16.931], [2.739, 4.163, 18.478], [9.878, 6.775, 15.774], [0.952, 2.153, 15.238], [2.899, 3.11, 22.29], [4.427, 8.228, 18.628], [2.897, 6.886, 20.906], [6.676, 7.61, 18.021], [2.893, 10.729, 17.064], [8.206, 1.383, 16.85], [8.149, 1.96, 22.726], [9.9, 8.352, 22.3], [1.149, 9.647, 22.676], [6.4, 8.354, 22.302], [2.954, 2.76, 16.944], [8.144, 9.645, 22.678], [1.46, 8.355, 18.072], [2.11, 10.655, 14.023], [4.805, 7.767, 16.038], [7.355, 7.529, 15.356], [6.439, 2.429, 16.98], [3.57, 7.253, 14.436], [1.699, 7.065, 15.093], [10.102, 3.667, 15.608], [8.691, 2.345, 15.08], [6.869, 6.03, 13.131], [0.183, 6.592, 14.074], [4.866, 6.68, 17.523], [6.117, 5.415, 16.982]]}, "run_times": ["melt and quench of 2 cells with the learned potential PET-MAD, 64 runs (156 atoms): 2,168 to 6,032 s each on 4 vCPUs (AMD EPYC, Intel Xeon).", "r²SCAN relaxation, 128 runs (156 atoms): 76 to 901 s each on 16 vCPUs (AMD EPYC, Intel Xeon).", "HSE06 single point, 4 runs (156 atoms): 387 to 695 s each on 16 vCPUs (AMD EPYC)."]}